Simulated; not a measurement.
{"material": "amorphous Ge₂₂Sb₉Te₄₅Se₂₄", "nominal_atomic_percent": {"Ge": 22.0, "Sb": 9.0, "Se": 24.0, "Te": 45.0}, "how_its_cells_were_made": "A learned potential (a NEP) cooled 6 melts of about 99 atoms (starting temperature 1200 K) at 0.7 K/ps, under 0.3 GPa, and another, PET-MAD, annealed them. VASP, in r²SCAN+rVV10 without spin, then relaxed each glass's atoms and volume at 0 K. The melts were cooled under a load, which was chosen to bring six trial glasses near their measured densities. So fast a quench leaves more disorder than a real glass has, and the composition may really crystallise or unmix.", "cell": "Number 5 of 6. One cell's values scatter about the glass's.", "atoms_in_the_cell": {"Ge": 22, "Sb": 8, "Se": 24, "Te": 45}, "structure": {"method": "A learned potential's quench, last relaxed in r²SCAN+rVV10 by our DFT code.", "cubic_cell_side_angstrom": 14.733, "positions_angstrom": {"Ge": [[10.42, 0.15, 9.47], [7.23, 9.71, 3.68], [11.32, 8.33, 8.06], [11.44, 13.91, 6.27], [14.53, 6.98, 10.23], [2.13, 8.6, 1.94], [0.92, 11.11, 3.54], [8.02, 1.62, 7.47], [2.83, 1.14, 3.16], [14.19, 13.65, 5.43], [0.96, 10.81, 11.95], [2.45, 4.72, 8.76], [7.57, 13.93, 12.22], [6.75, 14.57, 5.09], [0.14, 14.3, 13.06], [10.54, 12.24, 3.48], [13.63, 14.44, 10.77], [3.04, 13.78, 6.04], [11.05, 0.18, 13.15], [13.01, 10.56, 10.01], [0.81, 6.2, 14.15], [2.3, 0.96, 9.74]], "Sb": [[7.72, 10.68, 13.94], [8.39, 6.67, 10.69], [3.58, 10.99, 9.49], [12.72, 3.18, 0.52], [2.41, 2.31, 13.47], [2.01, 5.17, 2.92], [12.17, 6.58, 12.9], [9.53, 5.6, 0.98]], "Se": [[3.53, 14.18, 8.38], [3.75, 7.23, 2.99], [5.88, 1.7, 6.52], [10.86, 3.69, 2.27], [2.79, 10.89, 2.08], [2.44, 4.75, 0.34], [8.22, 11.88, 4.02], [1.92, 8.3, 14.3], [3.25, 10.27, 12.0], [13.4, 6.37, 0.51], [14.25, 12.95, 3.06], [0.07, 11.99, 13.79], [12.07, 1.57, 11.51], [0.38, 5.19, 12.07], [0.04, 1.34, 9.3], [13.56, 9.11, 8.05], [5.97, 12.59, 13.37], [8.77, 0.71, 13.62], [3.51, 3.02, 10.08], [0.48, 11.81, 9.86], [10.81, 14.52, 3.94], [14.18, 8.92, 11.87], [12.35, 13.37, 8.96], [11.36, 12.63, 12.55]], "Te": [[6.35, 4.99, 7.5], [8.0, 2.52, 9.96], [8.81, 13.85, 7.43], [2.71, 14.43, 12.0], [11.08, 11.68, 1.06], [2.54, 6.99, 10.27], [0.26, 6.11, 5.86], [5.01, 10.07, 5.13], [9.9, 10.06, 6.64], [5.9, 12.02, 6.84], [12.28, 0.32, 0.65], [7.0, 5.4, 4.22], [12.97, 4.94, 4.32], [10.61, 9.01, 1.75], [1.29, 11.6, 6.13], [7.03, 4.38, 1.42], [4.17, 3.35, 3.35], [6.5, 8.88, 12.09], [7.54, 1.62, 3.05], [10.45, 8.69, 13.72], [5.21, 2.44, 13.89], [8.6, 7.6, 4.71], [1.46, 0.69, 0.9], [6.84, 7.55, 8.49], [6.45, 10.8, 9.63], [9.23, 12.21, 11.13], [1.35, 1.07, 5.4], [9.68, 2.9, 5.89], [14.56, 8.76, 3.18], [0.0, 4.29, 8.0], [6.3, 14.58, 1.36], [6.37, 6.66, 14.27], [3.74, 5.2, 6.57], [6.15, 9.42, 1.29], [4.52, 13.84, 3.51], [11.74, 1.71, 7.29], [10.78, 5.95, 7.12], [10.46, 4.82, 9.59], [6.22, 0.41, 10.39], [14.35, 2.91, 2.9], [6.03, 4.58, 12.32], [3.11, 8.56, 8.05], [10.29, 8.77, 10.44], [10.26, 4.45, 13.25], [12.07, 10.78, 5.07]]}}, "density": {"method": "The volume that VASP's r²SCAN+rVV10 gave after the learned potential's quench.", "known_error": "It was about 4% under the measured density in 32 chalcogenide glasses and films.", "g_per_cm3": 5.3}, "thermal_conductivity": {"method": "Calculated by the harmonic theory of Allen and Feldman, in r²SCAN+rVV10 without spin, by our plane-wave PAW DFT code. That relaxed the cell's atoms again at its volume, to 0.003 eV/Å, and found its force constants by perturbation theory, at 300 eV and Γ. They were interpolated to 4×4×4 wavevectors, with the long-ranged forces of the Born charges. A mode's diffusivity sums its couplings to the others by the heat flux, and we gave that sum's delta function a Gaussian's standard deviation of 0.31 meV, which is four spacings of the lower half of the modes. The modes have Bose–Einstein statistics, and the structure is frozen at every temperature. Anharmonicity, the long free paths of sound waves, any electrons' heat and a film's interfaces are left out.", "known_error": "It usually reads low, and it failed its check on changes. For about 35 chalcogenide glasses and films at room temperature, it gave a median of about 0.75 of the measured value, and 0.6 to 1.15 for eight in ten. Most bulk selenides read about 0.7, as did Ge₂Sb₂Te₅, the best-measured film, while one laboratory's films and two Te-rich glasses mostly read high. It followed the changes among bulk Ge–Ga–Se glasses, but among like tellurides it did worse than assuming none. Other temperatures are unchecked, and many such glasses soften or crystallise below 600 K.", "at_300_k_w_per_m_k": 0.15, "along_x_y_and_z_at_300_k_w_per_m_k": [0.131, 0.157, 0.163], "by_temperature_w_per_m_k": {"100 K": 0.141, "150 K": 0.146, "200 K": 0.149, "250 K": 0.15, "300 K": 0.15, "400 K": 0.151, "500 K": 0.151, "600 K": 0.151}}, "dielectric_response": {"method": "Perturbation theory in r²SCAN+rVV10 by our DFT code, on one shifted k-point, with the ions' part from the harmonic modes at Γ. One soft mode can dominate that part in a cell.", "known_error": "These weren't checked against measurements, and defect levels in a quenched cell's gap can inflate them. In 99 chalcogenide cells the electronic constant was a median 6% above that of a method in VASP, and the static one 9%. In this cell, the program warned that the k-points may be too few for this response.", "electronic_dielectric_constant": 14.4, "static_dielectric_constant": 29.4, "mean_born_charges_e": {"Ge": 2.53, "Sb": 3.05, "Se": -2.07, "Te": -0.67}}, "run_times": ["r²SCAN+rVV10 relaxation, perturbation theory with a field and Allen–Feldman sums in our DFT code (99 atoms): 1,421 s on 16 vCPUs (AMD EPYC)."]}